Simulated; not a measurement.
{"material": "amorphous Ge₃₂Se₂₅Te₂₄S₁₉", "nominal_atomic_percent": {"Ge": 32.0, "S": 19.0, "Se": 25.0, "Te": 24.0}, "how_its_cells_were_made": "A learned potential (a NEP) cooled 6 melts of about 100 atoms (starting temperature 1200 K) at 0.7 K/ps, under 0.3 GPa, and another, PET-MAD, annealed them. VASP, in r²SCAN+rVV10 without spin, then relaxed each glass's atoms and volume at 0 K. The melts were cooled under a load, which was chosen to bring six trial glasses near their measured densities. So fast a quench leaves more disorder than a real glass has, and the composition may really crystallise or unmix.", "cell": "Number 4 of 6. One cell's values scatter about the glass's.", "atoms_in_the_cell": {"Ge": 32, "S": 19, "Se": 25, "Te": 24}, "structure": {"method": "A learned potential's quench, last relaxed in r²SCAN+rVV10 by our DFT code.", "cubic_cell_side_angstrom": 14.546, "positions_angstrom": {"Ge": [[5.07, 6.79, 8.1], [12.7, 14.19, 2.49], [13.01, 2.41, 4.77], [11.05, 13.73, 11.27], [8.05, 9.38, 13.25], [7.64, 2.84, 2.52], [8.8, 0.9, 8.84], [3.65, 12.12, 9.23], [0.66, 10.47, 8.18], [0.28, 5.64, 11.74], [1.61, 10.08, 0.67], [1.03, 4.23, 5.2], [1.56, 10.03, 11.74], [14.49, 3.77, 0.81], [13.25, 1.53, 9.25], [8.12, 6.27, 14.18], [11.21, 6.87, 7.79], [5.93, 4.56, 11.37], [7.83, 13.48, 13.29], [6.99, 5.66, 3.59], [12.03, 5.3, 13.56], [5.93, 0.19, 8.11], [12.15, 11.6, 3.93], [5.87, 8.65, 10.82], [12.16, 9.39, 6.58], [6.69, 9.03, 2.12], [10.94, 3.39, 7.53], [5.26, 1.18, 0.58], [2.03, 0.7, 8.68], [7.35, 13.86, 2.69], [3.79, 4.01, 13.58], [8.12, 5.59, 6.88]], "S": [[9.86, 2.79, 9.37], [5.53, 5.42, 13.59], [7.4, 7.02, 5.32], [4.08, 3.05, 11.64], [13.8, 13.15, 4.15], [2.2, 8.74, 13.45], [13.34, 4.59, 4.86], [10.98, 12.76, 2.41], [9.14, 6.6, 8.55], [8.7, 1.01, 3.3], [2.85, 13.94, 10.27], [11.84, 8.81, 8.71], [7.48, 12.29, 4.29], [11.74, 1.59, 6.45], [11.43, 7.48, 5.65], [2.61, 11.31, 7.46], [3.46, 2.49, 0.65], [7.15, 2.34, 0.39], [6.03, 3.64, 3.87]], "Se": [[6.85, 1.0, 10.16], [12.48, 4.96, 8.46], [3.81, 10.79, 11.19], [13.99, 12.19, 9.27], [12.77, 9.49, 3.1], [12.9, 7.11, 12.29], [6.0, 9.5, 14.41], [8.93, 4.85, 2.41], [11.93, 1.9, 2.76], [0.99, 2.49, 9.76], [8.04, 12.48, 0.87], [13.13, 0.22, 11.35], [12.66, 5.42, 1.29], [5.12, 0.09, 2.69], [7.81, 0.64, 6.71], [9.59, 4.14, 5.75], [5.79, 12.36, 8.23], [10.17, 13.53, 9.06], [5.48, 6.97, 2.36], [6.18, 4.64, 7.79], [10.9, 11.29, 5.93], [6.35, 8.74, 8.38], [9.6, 0.45, 12.72], [14.44, 9.77, 6.05], [8.16, 7.52, 11.8]], "Te": [[14.37, 11.85, 12.67], [5.39, 14.33, 12.96], [0.87, 8.46, 9.81], [0.59, 7.28, 3.21], [3.92, 1.43, 7.05], [1.97, 13.89, 1.76], [10.1, 8.48, 0.12], [14.25, 0.12, 0.44], [0.9, 1.56, 5.02], [3.24, 7.25, 6.32], [3.08, 12.11, 0.03], [14.48, 14.04, 7.56], [1.63, 5.39, 7.49], [13.52, 3.39, 12.61], [2.44, 9.3, 3.0], [2.15, 5.02, 2.96], [8.25, 11.44, 11.64], [11.52, 11.3, 12.1], [13.59, 10.49, 0.61], [1.79, 5.59, 14.21], [9.25, 9.04, 2.66], [9.69, 4.37, 13.13], [4.14, 6.53, 10.52], [5.64, 10.78, 3.81]]}}, "density": {"method": "The volume that VASP's r²SCAN+rVV10 gave after the learned potential's quench.", "known_error": "It was about 4% under the measured density in 32 chalcogenide glasses and films.", "g_per_cm3": 4.3}, "thermal_conductivity": {"method": "Calculated by the harmonic theory of Allen and Feldman, in r²SCAN+rVV10 without spin, by our plane-wave PAW DFT code. That relaxed the cell's atoms again at its volume, to 0.003 eV/Å, and found its force constants by perturbation theory, at 300 eV and Γ. They were interpolated to 4×4×4 wavevectors, with the long-ranged forces of the Born charges. A mode's diffusivity sums its couplings to the others by the heat flux, and we gave that sum's delta function a Gaussian's standard deviation of 0.42 meV, which is four spacings of the lower half of the modes. The modes have Bose–Einstein statistics, and the structure is frozen at every temperature. Anharmonicity, the long free paths of sound waves, any electrons' heat and a film's interfaces are left out.", "known_error": "It usually reads low, and it failed its check on changes. For about 35 chalcogenide glasses and films at room temperature, it gave a median of about 0.75 of the measured value, and 0.6 to 1.15 for eight in ten. Most bulk selenides read about 0.7, as did Ge₂Sb₂Te₅, the best-measured film, while one laboratory's films and two Te-rich glasses mostly read high. It followed the changes among bulk Ge–Ga–Se glasses, but among like tellurides it did worse than assuming none. Other temperatures are unchecked, and many such glasses soften or crystallise below 600 K.", "at_300_k_w_per_m_k": 0.147, "along_x_y_and_z_at_300_k_w_per_m_k": [0.153, 0.175, 0.115], "by_temperature_w_per_m_k": {"100 K": 0.134, "150 K": 0.141, "200 K": 0.145, "250 K": 0.146, "300 K": 0.147, "400 K": 0.149, "500 K": 0.149, "600 K": 0.149}}, "dielectric_response": {"method": "Perturbation theory in r²SCAN+rVV10 by our DFT code, on one shifted k-point, with the ions' part from the harmonic modes at Γ. One soft mode can dominate that part in a cell.", "known_error": "These weren't checked against measurements, and defect levels in a quenched cell's gap can inflate them. In 99 chalcogenide cells the electronic constant was a median 6% above that of a method in VASP, and the static one 9%.", "electronic_dielectric_constant": 8.33, "static_dielectric_constant": 13.3, "mean_born_charges_e": {"Ge": 2.4, "S": -1.52, "Se": -1.49, "Te": -0.45}}, "run_times": ["r²SCAN+rVV10 relaxation, perturbation theory with a field and Allen–Feldman sums in our DFT code (100 atoms): 963 s on 16 vCPUs (AMD EPYC)."]}